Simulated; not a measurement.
{"formula": "HfZrNb4", "space_group": "F-43m", "property": "electric field gradients and quadrupole couplings", "method": {"name": "r²SCAN", "program": "dft", "known_error": "In our tests on 74 crystals, none a known magnet or with a U, 83 quadrupole couplings lay typically 10% from the measured ones, but small ones can be far off, and in four salts with nearly degenerate d orbitals Fe's Mössbauer splittings were mostly 1.6 to 3 times too large."}, "notes": ["The gradients are for atoms at rest. Vzz is the tensor's principal value of largest size. A coupling is the size of eQVzz/h, for the isotope's tabulated quadrupole moment Q (Stone, IAEA, INDC(NDS)-0833, 2021).", "Spin–orbit coupling is left out, which can move the gradients at and beside Hf. In our tests it moved some heavy elements' by next to nothing, and Bi's in Bi₂Se₃ by over half.", "The gradients are those of the magnetic state, whose order, uneven filling of the orbitals or slight distortion can give a site a gradient or an asymmetry that the structure's symmetry forbids. Where it makes a site's atoms differ, the largest is given. An NQR line leaves out the hyperfine field of that order, which would split it."], "caution": "The crystal's structure or ground state is in some doubt; see the notes after the results.", "values": {"sites": {"Hf": {"Vzz_1e21_V_per_m2": 0.0}, "Zr": {"Vzz_1e21_V_per_m2": 0.0}, "Nb": {"Vzz_1e21_V_per_m2": 6.65, "asymmetry": 0.0, "Vzz_axis": "along ⟨111⟩", "isotope": "93Nb", "quadrupole_coupling_size_MHz": 51.5, "highest_NQR_line_MHz": 8.58}}}, "structure": {"cell": {"a": 7.827}, "sites": [["Hf", "4a", 0, 0, 0], ["Zr", "4c", 0.25, 0.25, 0.25], ["Nb", "16e", 0.625, 0.625, 0.625]], "relaxed_in": "r²SCAN", "starting_structure": "a calculated one from the Alexandria database"}, "ground_state": {"method": "r²SCAN", "program": "dft", "energy_above_hull_meV_per_atom": 63, "magnetic_order": "ferromagnetic", "kind_of_order_is_decided_in_this_method": false}, "notes_on_the_results": {"notes": ["Among the atoms of Nb, Vzz lies along 4 different directions.", "By Löwdin's projections, Nb's d orbitals hold 4.47 electrons, and dxy + dx²−y² − (dxz + dyz)/2 − dz² is −0.10, with z along the axis of Vzz. These counts move charge from anions to cations, so they compare only between sites with like neighbours, and to about 0.03 electron. A positive imbalance makes Vzz more positive, but uneven p orbitals, which aren't counted, often outweigh it.", "The remaining notes are on the crystal's structure and ground state.", "The magnetic order is undecided, since the lowest states are too close to rank with confidence. DFT often gives a metal weak moments that the real one lacks, so this one's may not be real."]}, "run_times": {"this_property": ["r²SCAN single point with electric field gradients (6 atoms, 15×15×15 k-mesh, spin-polarised): 34 s on 16 vCPUs (AMD EPYC).", "r²SCAN single point with electric field gradients (6 atoms, 12×12×12 k-mesh, spin-polarised): 71 s on 4 vCPUs (AMD EPYC).", "r²SCAN single point (6 atoms, 9×9×9 k-mesh, spin-polarised): 32 s on 4 vCPUs (AMD EPYC).", "Together these used 16 vCPU-minutes."]}}